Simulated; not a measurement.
{"formula": "Ag3In2GaSe6", "space_group": "C2", "property": "piezoelectric response", "method": {"name": "r²SCAN+rVV10, from the Berry phases and stresses of strained cells, the Born charges and the vibrations at Γ, at 0 K, with the response to a field in r²SCAN", "program": "dft", "known_error": "In our tests of r²SCAN on three crystals like wurtzite, d₃₃ was 2 to 20% from the measured one, and a soft crystal's coefficients, or those whose electrons' and atoms' parts largely cancel, can be much further off."}, "notes": ["The coefficients are the independent ones of one domain, in Voigt's notation, with x along a and y in the plane of a and b. e is for a held strain, and d for a free crystal. Both change sign in the inverted crystal.", "The remaining notes are on the crystal's structure and ground state.", "r²SCAN+rVV10 puts Cu's and Ag's filled d levels too high, so such a compound's gap is typically 0.6 to 1.1 eV too narrow, and can close."], "caution": "Some of these results are doubtful; see the notes after them.", "structure": {"cell": {"a": 8.586, "b": 11.496, "c": 13.589, "beta": 108.41}, "sites": [["Ag", "2a", 0, 0, 0], ["Ag", "2b", 0, 0.2489, 0.5], ["Ag", "4c", 0.1601, 0.4937, 0.3293], ["Ag", "4c", 0.1684, 0.7439, 0.8438], ["In", "2a", 0, 0.4964, 0], ["In", "2b", 0, 0.7429, 0.5], ["In", "4c", 0.1592, 0.9952, 0.3285], ["Ga", "4c", 0.1662, 0.2471, 0.8321], ["Se", "4c", 0.0678, 0.1306, 0.1672], ["Se", "4c", 0.0849, 0.8653, 0.6687], ["Se", "4c", 0.0949, 0.3652, 0.677], ["Se", "4c", 0.1, 0.6273, 0.1642], ["Se", "4c", 0.2417, 0.3685, 0.9851], ["Se", "4c", 0.2496, 0.6159, 0.5017]], "relaxed_in": "r²SCAN+rVV10", "starting_structure": "a guess, made by putting other elements into another crystal's structure, and relaxing or resizing it with learned potentials"}, "values": {"largest_longitudinal_e_C_per_m2": 0.3, "largest_longitudinal_d_pC_per_N": 9.1, "largest_shear_d_pC_per_N": 20.5, "size_of_hydrostatic_d_pC_per_N": 0.0, "largest_longitudinal_g_mV_m_per_N": 88.5, "largest_thickness_coupling_k2_percent": 1.1, "largest_shear_thickness_coupling_k2_percent": null, "largest_clamped_film_e31f_C_per_m2": 0.38, "largest_harvesting_figure_GPa": 1.5, "e_C_per_m2": {"e14": 0.01, "e16": -0.32, "e21": -0.13, "e22": 0.0, "e23": 0.13, "e25": 0.02, "e34": 0.33, "e36": 0.0}, "d_pC_per_N": {"d14": 0.9, "d16": -19.7, "d21": -3.1, "d22": 0.1, "d23": 3.0, "d25": 2.1, "d34": 20.5, "d36": 0.0}, "elastic_constants_GPa": {"C11": 80.7, "C12": 50.2, "C13": 38.7, "C22": 63.3, "C23": 50.7, "C33": 81.8, "C44": 16.0, "C55": 9.0, "C66": 16.3, "C15": 0.1, "C25": 0.0, "C35": -0.1, "C46": 0.1}}, "ground_state": {"method": "r²SCAN+rVV10", "program": "dft", "energy_above_hull_meV_per_atom": 2, "magnetic_order": "none"}, "notes_on_the_results": {"notes": ["The longitudinal e is largest in size along (x, y, z) = (0.00, 0.58, 0.82), at +0.30 C/m². Of that, −0.70 comes from the electrons with the atoms held, and +1.00 from the atoms' shifts.", "A plate's most nearly longitudinal thickness vibration has a coupling k² of up to 1.1%, with the plate's normal along (x, y, z) = (0.00, 0.59, 0.81). Along it, the static permittivity with the cell held is 11.0, and the stiffness against stretching is 80 GPa. A shear thickness vibration's k² is too unsure to count as a result, since a small error in the forces would change it by more than a quarter.", "In a film that its substrate holds in the plane, the transverse coefficient e₃₁,f, which is the charge on its faces for a stretch in the plane, is up to 0.38 C/m² in size, with the film's normal along (x, y, z) = (0.04, 0.62, 0.79). With that normal, e₃₁,f is −0.38 C/m² for a stretch along (x, y, z) = (0.13, 0.78, −0.62), against −0.26 for one across that. Of the −0.38, +0.70 comes from the electrons with the atoms held, and −1.08 from the atoms' shifts. The harvesting figure e₃₁,f²/ε is up to 1.5 GPa, with the normal along (x, y, z) = (0.04, 0.62, 0.79), where the film's relative permittivity is 11.2.", "In size, the largest longitudinal d is 9.1 pC/N, along (x, y, z) = (0.03, 0.58, 0.81). The largest voltage coefficient g of a plate with electrodes on its faces, which is d over the free crystal's permittivity, both along its normal, is 88.5 mV m/N, along (x, y, z) = (0.00, 0.58, 0.81). The largest shear coefficient of any cut is 20.5 pC/N in size, with the field along (x, y, z) = (0.72, 0.00, 0.70), and the shear in the plane normal to the field. The hydrostatic coefficient, which is the polarisation that an equal pressure on all sides gives, is 0.0 pC/N in size. For a field along the polar axis, in whichever sense gives the larger result, the least of the three principal strain coefficients is −3.2 pC/N.", "Those oversensitive figures came out as follows: the shear k² 6.5%.", "The lowest vibration at Γ, at 18 cm⁻¹, is too near zero to tell whether the crystal would distort."]}, "run_times": {"this_property": ["r²SCAN+rVV10 finite-difference Γ-point phonons with their ground state (24 atoms, 72 k-points): 50 min on 16 vCPUs (Intel Xeon).", "r²SCAN DFPT permittivity and Born charges with their ground state (24 atoms, 72 k-points, further k-points of its own for the field's response): 11 min on 16 vCPUs (Intel Xeon).", "r²SCAN+rVV10 single point with Berry-phase polarisation, 9 runs (24 atoms, 196 k-points): 2.0 to 4.6 min each on 16 vCPUs (Intel Xeon), summing to 28 min.", "Together these used 24 vCPU-hours."]}}